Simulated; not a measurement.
{"step": "Ir(CH2CHCH2)2* → Ir(CH2CHCH2)* + CH2CHCH2*", "face": "IrSi(011)", "about": "Part of a network of reactions for the thermal atomic layer deposition of IrSi on itself. The slab was cut from the crystal at rev-vdW-DF2's lattice (a = 5.556, b = 3.295, c = 6.265 Å), and is 7.4 Å thick, with its lowest 50% of atoms held and Si outermost. In rev-vdW-DF2 it had the lowest surface energy, by only 1 to 3%, of 38 endings of 9 low-index faces that aren't polar, each in its smallest cell, at chemical potentials midway between those of the film's equilibria with its two neighbouring solids. In rev-vdW-DF2's tests of this slab with Cl, CO and an adatom, a finer k-mesh than the energies' moved an energy of adsorption by up to 0.03 eV (1.6%), and more held layers by 0.07 eV (4.1%), where the percentages are of those energies' mean size.", "method": "Plane-wave PAW DFT in our DFT code. rev-vdW-DF2 made the structures and vibrations, from starts that learned potentials proposed, and r²SCAN+rVV10, optB88-vdW and RPBE are single points on those structures. optB88-vdW is close kin to rev-vdW-DF2, so their agreement shows little, and RPBE has no dispersion, so it binds large fragments too weakly. A star marks what is adsorbed. Each fragment is alone in its cell on a clean face, where a film that grows is crowded and rough. Energies are electronic, with no zero-point energy unless they say so. The slab is Ir48Si48, with its lowest 48 atoms held, in a cell of 1.57 nm² by 25 Å, with a dipole correction. Its k-mesh is 2×2 shifted for structures and 2×2 shifted for energies, which are extrapolated from a Gaussian smearing of 0.2 eV. Each energy had a search for lower electronic states. rev-vdW-DF2's also tested for a magnet, and the other methods have spin only where it found one. Wavenumbers are with the slab held still, so by the reduced mass the stretch of a bond to one of its atoms is too low, by up to about half where that atom is much the lighter. Reactants and products are each at their lowest found, and apart, from runs that aren't among those timed here. Atoms count as bonded within 1.22 times the sum of their covalent radii plus 0.1 Å, and hollows of different stacking aren't told apart.", "search": "The learned potential PET-MAD began 32 scans, and refined the lowest, which it also tried at 24 other places. Another learned potential climbed from 32 copies of the lowest tops. DFT tried 2 of the lowest paths, and a lower one may exist. Moves between sites and conformers are taken to be faster than the step. One calculator jumped between all these structures, which is the likely cause of any warning on its trajectory's energy.", "known_errors": ["Against 15 barriers of small molecules on Ru, Rh, Ir and NiAl, derived from measurements (three are those of functionals that match molecular beams, one of them RPBE), the mean absolute error was 0.41 eV (46% of the mean size) in rev-vdW-DF2, 0.50 (55%) in r²SCAN+rVV10, 0.35 (39%) in optB88-vdW and 0.16 (18%) in RPBE. On average rev-vdW-DF2 put the 7 from the gas 0.56 eV (77%) too low, the 5 splittings on the surface 0.29 eV (31%) too low and the 3 recombinations 0.28 eV (22%) too high. In rev-vdW-DF2, 29 differences between them of over 0.2 eV (0.87 on average) were 58% off, and 86% had the right sign. So rev-vdW-DF2 missed our pass mark (0.2 eV and 25%, with differences under 50% off and 85% right in sign). RPBE met it. Trends between faces are barely tested. No measured case had a halogen, a precursor or a large ligand, or was on Mo or a silicide.", "In all 26 whole reactions that were checked against tabulated enthalpies (of metal halides, carbonyls and RuO₄), all four methods put the way from the gaseous precursor to the film too far uphill, by a mean 1.6 to 1.9 eV a molecule (47% to 57% of the mean size). Their spread doesn't show this error, and how it's shared among the steps is unknown.", "A random 162 steps were searched again on PET-MAD alone, about three times as hard and from another seed. In rev-vdW-DF2 its top was over 0.1 eV lower (about 14% of a typical barrier) in 24, and that much higher in 11. Only 10 of the lower ones were converged saddles that lead to the products, and those were at most 0.5 eV lower.", "As a test of the program alone, VASP made r²SCAN+rVV10 single points on the same structures for 1099 steps of smaller fragments without spin. Its barriers differed from our DFT code's by a mean 0.004 eV (0.6% of their mean size), and by at most 0.03."], "outcome": "The top is a saddle that was converged on DFT's forces, with a negative curvature along its mode. DFT relaxations from its two sides gave the structures before and after it. Those could stop at 0.05 eV/Å, so either may be a shelf and no true minimum.", "top_above_the_reactants_eV": {"rev-vdW-DF2": 0.44, "r²SCAN+rVV10": 0.54, "optB88-vdW": 0.31, "RPBE": 0.26, "range": "0.28 eV, 72% of their mean size (0.23 eV without RPBE)"}, "reaction_energy_eV": {"rev-vdW-DF2": -0.58, "r²SCAN+rVV10": -0.67, "optB88-vdW": -0.57, "RPBE": -0.79, "range": "0.22 eV, 34% of their mean size (0.10 eV without RPBE)", "signs": "agree"}, "rates": {"about": "By transition-state theory, at kT/h over the highest in free energy of the top and the two sides, with no tunnelling, diffusion or count of equivalent paths. Where two fragments meet, a constant is per site, and is to be multiplied by both coverages. The adsorbate's atoms vibrate harmonically on a rigid slab, with imaginary modes and those under 50 cm⁻¹ raised to that, which understates the entropy of what is loosely bound.", "°C": [200, 300, 400], "forward": {"rev-vdW-DF2_zero_point_change_to_the_top_eV": -0.04, "rev-vdW-DF2_prefactor_over_the_top_at_300_°C_per_s": "5.3e+13", "log10_rate_constant_per_s": {"rev-vdW-DF2": [9.3, 10.2, 10.8], "r²SCAN+rVV10": [8.3, 9.3, 10.0], "optB88-vdW": [10.8, 11.4, 11.8], "RPBE": [11.2, 11.8, 12.1], "range": [2.9, 2.5, 2.1], "range_without_RPBE": [2.5, 2.1, 1.8]}}, "backward": {"rev-vdW-DF2_zero_point_change_to_the_top_eV": 0.01, "rev-vdW-DF2_prefactor_over_the_top_at_300_°C_per_s": "1.0e+13", "log10_rate_constant_per_s": {"rev-vdW-DF2": [2.1, 4.0, 5.4], "r²SCAN+rVV10": [0.0, 2.3, 4.0], "optB88-vdW": [3.6, 5.3, 6.5], "RPBE": [1.7, 3.7, 5.1], "range": [3.6, 3.0, 2.5], "range_without_RPBE": [3.6, 3.0, 2.5]}}}, "in_rev-vdW-DF2": {"apart": {"Ir(CH2CHCH2)2*": "Ir to 4 Ir and 2 Si; C to 1 Si; C to 1 Ir", "Ir(CH2CHCH2)*": "Ir to 4 Ir and 2 Si", "CH2CHCH2*": "C to 1 Si (×2); C to 1 Ir"}, "along_the_path": {"before": {"eV_against_the_top_on_the_structures_mesh": -0.05, "parting_Ir1–C2_Å": 2.32, "bonded": "Ir to 3 Ir and 2 Si; C to 1 Si"}, "top": {"eV_against_the_top_on_the_structures_mesh": 0.0, "parting_Ir1–C2_Å": 2.81, "bonded": "Ir to 3 Ir and 2 Si; C to 1 Si"}, "after": {"eV_against_the_top_on_the_structures_mesh": -0.09, "parting_Ir1–C2_Å": 4.08, "bonded": "Ir to 4 Ir and 2 Si; C to 1 Si"}}, "at_the_top": {"bonds_to_the_slab_Å": {"Ir1–Si(s)": [2.37, 2.67], "Ir1–Ir(s)": [2.74, 2.83, 2.86], "C7–Si(s)": [1.95]}, "own_bonds_Å": {"C2–C5": 1.36, "C5–C7": 1.47, "Ir1–C10": 2.24, "Ir1–C13": 2.17, "C10–C13": 1.42, "Ir1–C15": 2.22, "C13–C15": 1.43}, "bader_charge_e": -0.75, "bader_charges_e": {"Ir1": -0.14, "C2": -0.09, "C5": -0.01, "C7": -0.57, "C10": -0.12, "C13": -0.06, "C15": -0.11}, "work_function_eV": {"clean": 4.95, "with_it": 4.35}, "d_band_centre_of_the_bonded_atoms_when_clean_eV": -2.12, "largest_move_of_a_slab_atom_Å": 0.25, "wavenumbers_cm-1": "64i 71 76 94 114 133 143 153 162 188 261 325 354 364 387 507 541 677 738 751 802 818 892 922 931 938 973 981 998 1023 1037 1177 1186 1200 1275 1367 1380 1412 1453 1470 1549 2931 2995 3014 3021 3044 3052 3063 3106 3128 3150", "structure_Å": "Ir1 0.00 0.00 1.05; C2 -1.02 -1.95 2.80; H3 -1.94 -1.38 2.90; H4 -0.17 -1.65 3.40; C5 -1.06 -3.20 2.26; H6 -2.00 -3.54 1.81; C7 0.08 -4.13 2.13; H8 -0.18 -5.14 2.47; H9 0.99 -3.77 2.64; C10 1.57 0.27 2.62; H11 1.37 -0.50 3.36; H12 2.62 0.37 2.34; C13 0.74 1.41 2.51; H14 1.12 2.34 2.09; C15 -0.66 1.25 2.76; H16 -1.31 2.11 2.60; H17 -1.00 0.56 3.53; Si(s) 0.08 0.07 -1.62; Ir(s) 0.75 -2.09 -0.75; Ir(s) 2.30 0.46 -0.53; Ir(s) -1.85 -1.13 -0.63; Si(s) -1.76 1.25 0.08; Si(s) 0.44 -4.36 0.23"}}, "run_times": ["a search for a fragment's poses with the learned potential PET-MAD (113 atoms): 831 s on 16 vCPUs (AMD EPYC).", "a search for a step's saddles with the learned potential PET-MAD (113 atoms): 1,661 s on 16 vCPUs (AMD EPYC).", "rev-vdW-DF2 search for a saddle and its ends in our DFT code, with the learned potential PET-MAD choosing the steps (113 atoms): 1,463 s on 16 vCPUs (Intel Xeon).", "rev-vdW-DF2 relaxation of a slab in our DFT code (96 atoms): 55 s on 16 vCPUs (AMD EPYC).", "rev-vdW-DF2 single point on a slab in our DFT code, with a search for lower electronic states, 3 runs (96 to 113 atoms): 29 to 1,283 s each on 16 vCPUs (AMD EPYC, Intel Xeon).", "r²SCAN+rVV10 single point on a slab in our DFT code, with a search for lower electronic states, 2 runs (96 to 113 atoms): 116 to 169 s each on 16 vCPUs (AMD EPYC).", "optB88-vdW single point on a slab in our DFT code, with a search for lower electronic states, 2 runs (96 to 113 atoms): 31 to 181 s each on 16 vCPUs (AMD EPYC, Intel Xeon).", "RPBE single point on a slab in our DFT code, with a search for lower electronic states, 2 runs (96 to 113 atoms): 21 to 99 s each on 16 vCPUs (AMD EPYC, Intel Xeon).", "searches for saddles and their ends with a learned potential, and not DFT (113 atoms): 52 s on one shared H100.", "rev-vdW-DF2 force constants of an adsorbate by finite differences in our DFT code, 3 runs (113 atoms): 675 to 1,032 s each on 16 vCPUs (AMD EPYC, Intel Xeon)."]}